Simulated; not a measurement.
{"formula": "Ti3TaAl2C2", "space_group": "P3m1", "property": "electron–phonon coupling and superconductivity", "method": {"name": "Harmonic phonons and their coupling to the electrons by linear response in r²SCAN, without spin–orbit coupling, and then the isotropic Eliashberg equations, with an assumed μ* of 0.13, the conventional value (arXiv:cond-mat/9604124), which we take at the phonons' root mean square energy", "program": "dft", "known_error": "In our tests on 39 superconductors it gave 0.3 to 5.5 times the measured transition temperature, and typically 1.3 times, on 20 its λ was typically 1.5 times the value inferred from experiment, and a few metals that hardly superconduct, or don't, got transitions of up to 12 K."}, "notes": ["The mesh of phonons stands for a supercell 12 Å wide. The electrons' smearing of 0.4 eV, with which the phonons were calculated, can hide a weak charge-density wave. For the sums over the Fermi surface, the phonons and their coupling were interpolated onto a much denser mesh.", "With an eighth of the points on the mesh for the Fermi surface, λ comes out within 1%. The full mesh's density of states is within 3% of the converged one. The phonons' own mesh wasn't refined. At q = (0, 0, 0.5) and q = (0.5, 0, 0.5) in the reciprocal axes of the cell that is given, where a distortion would double the primitive cell, the phonons are merely interpolated, so an instability there could be missed.", "Spin–orbit coupling is left out, which may matter with Ta.", "A transition temperature of zero means that none was found down to 0.1 K."], "caution": "Some of these results are doubtful; see the notes after them.", "values": {"electron_phonon_coupling_lambda": 0.19, "lambda_by_the_element_that_moves": {"Ti": 0.07, "Ta": 0.04, "Al": 0.06, "C": 0.03}, "three_lowest_branches_share_of_lambda_percent": 19, "most_strongly_coupled_share_of_the_zone_that_gives_half_of_lambda_percent": 42, "superconducting_temperature_K": 0.0, "superconducting_temperature_at_other_mu_star_K": {"0.10": 0, "0.16": 0}, "superconducting_temperature_anisotropic_K": 0.0, "sommerfeld_coefficient_with_phonon_enhancement_mJ_per_K2_per_mol_of_formula_units": 7.1, "states_of_both_spins_at_fermi_level_per_eV_per_atom": 0.32, "plasma_energy_eV": 3.3, "root_mean_square_fermi_speed_1e6_m_per_s": 0.42, "coupling_weighted_logarithmic_mean_phonon_energy_meV": 31, "coupling_weighted_root_mean_square_phonon_energy_meV": 40, "lambda_times_mean_square_phonon_energy_meV2": 310, "phonon_energy_below_which_half_of_lambda_lies_meV": 31, "highest_phonon_energy_meV": 87}, "structure": {"cell": {"a": 3.052, "c": 13.804}, "sites": [["Ti", "1a", 0, 0, 0], ["Ti", "1a", 0, 0, 0.33], ["Ti", "1b", "1/3", "2/3", 0.4972], ["Ta", "1b", "1/3", "2/3", 0.8245], ["Al", "1a", 0, 0, 0.6605], ["Al", "1b", "1/3", "2/3", 0.1651], ["C", "1c", "2/3", "1/3", 0.4131], ["C", "1c", "2/3", "1/3", 0.9174]], "relaxed_in": "r²SCAN", "starting_structure": "a calculated one, made by putting other elements into a structure from the Materials Project or the Crystallography Open Database and relaxing it with the learned potential PET-OMat"}, "ground_state": {"method": "r²SCAN", "program": "dft", "energy_above_hull_meV_per_atom": 2, "magnetic_order": "none"}, "notes_on_the_results": {"notes": ["The density of states is averaged over much less than 0.1 eV, and a mean over that range differs from it."]}, "run_times": {"this_property": ["r²SCAN single point, 2 runs (8 atoms): 9 s (128 k-points) and 30 s (972 k-points) on 4 vCPUs (Intel Xeon).", "r²SCAN relaxation (8 atoms, 432 k-points, 4 steps): 10 s on 16 vCPUs (Intel Xeon).", "r²SCAN DFPT electron–phonon coupling with its ground state, Boltzmann resistivity and Eliashberg equations (8 atoms, 432 k-points, 16-point q-mesh, 8,192-point fine k- and q-mesh): 17 min on 60 vCPUs (AMD EPYC).", "Together these used 17 vCPU-hours."]}}